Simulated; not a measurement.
{"formula": "MgRh3", "space_group": "I4/mmm", "property": "optical response and colour of a metal", "method": {"name": "r²SCAN", "program": "dft", "known_error": "In our tests on 21 metals, its reflectance near 633 nm missed the measured one by 4 percentage points in the median, but by 19 to 28 in copper, TiN and AuAl₂, and in an earlier test by 38 in VN."}, "notes": ["The spectrum is that of independent particles, without local fields or spin–orbit coupling. The free electrons' damping isn't calculated, but taken as 0.1 eV. The transitions between bands are smeared by 0.1 eV, and their lifetimes, which would smooth peaks and dips, are left out.", "A reflectance is a flat surface's at normal incidence, and the colour is that of its mirror reflection in daylight. They and ε are means over polarisations. The film is free-standing and has that mean ε, and the sunlight is AM1.5G. The sphere is far smaller than the wavelength, and a value for a range is a mean over photon energy. The dip is the lowest clear local minimum from 390 to 750 nm, and its place is only rough.", "The lowest plasmon is taken as the first energy at which ε₁ rises through zero with an ε₂ under 2, or under 5 if that zero is sharp. The strongest peak of energy loss can lie far higher. Over 8 eV ε₁ often grazes zero, so the plasmon can be many eV wide, and another zero could have counted. Its energy hasn't been tested against measurement."], "structure": {"cell": {"a": 3.836, "c": 7.693}, "sites": [["Mg", "2a", 0, 0, 0], ["Rh", "2b", 0, 0, 0.5], ["Rh", "4d", 0, 0.5, 0.25]], "relaxed_in": "r²SCAN", "starting_structure": "a calculated one from the Alexandria database"}, "values": {"unscreened_plasma_energy_of_free_electrons_eV": 4.63, "least_unscreened_plasma_energy_over_polarisations_eV": 3.8, "polarisation_of_plasmon_and_onset": "across c", "lowest_plasmon_eV": 8.34, "interband_onset_eV": null, "reflectance_percent": {"450 nm": 66, "550 nm": 66, "633 nm": 70, "650 nm": 70}, "permittivity_at_633_nm": {"ε1": -14, "ε2": 34}, "dip_in_reflectance": {"wavelength_nm": 550, "reflectance_percent": 66}, "interband_ε2": {"0.5 eV": 111, "0.75 eV": 77, "1 eV": 62, "1.25 eV": 50, "1.5 eV": 48, "2 eV": 31, "3 eV": 19, "5 eV": 6.2}, "plasmonic_quality_−ε1/ε2_at_633_nm": 0.42, "colour_CIELAB": {"L*": 85, "a*": 2, "b*": 0, "C*": 2}, "sunlight_absorbed_by_an_opaque_piece_percent": 30, "daylight_through_a_10_nm_film_percent": 14, "width_of_hyperbolic_range_eV": 0.0, "absorption_of_a_small_sphere_in_water_um2_per_um3": {"400 to 700 nm": 9.6, "700 to 1350 nm": 2.8}, "mean_interband_ε2_from_800_to_2500_nm": 66}, "ground_state": {"method": "r²SCAN", "program": "dft", "energy_above_hull_meV_per_atom": 37, "magnetic_order": "none"}, "notes_on_the_results": {"notes": ["The free electrons' plasma energy is 4.63 eV (5.0 across c and 3.8 along c). The plasmon is given for light polarised across c, where the crystal conducts best. With the transitions between bands, the lowest plasmon lies at 8.34 eV, where that polarisation's ε₁ rises through zero and ε₂, with the free electrons' part, is 2.0.", "Up to 8 eV, the mean ε₂ of the transitions between bands has a local peak of 111 at 0.5 eV. For light polarised across c, the ε₂ of the transitions between bands is already over 1 at 0.3 eV, the lowest energy that is looked at, so no onset is given. A clear window, in which it stays under 1 just above the plasmon, is looked for only where the plasmon lies under 5 eV.", "The absorption of a small sphere of it in water has no strong, clear peak between 0.5 and 5 eV, but rises to 75 μm² per μm³ by 5 eV. The sphere's plasmon needs ε₁ near −3.5 and a small ε₂.", "From 1.02 eV to 1.83 eV, ε₁ is negative for one polarisation and positive for another, and that is the widest of several such stretches. But to count as hyperbolic it has to be larger in size than ε₂ in both, and no such range is 0.05 eV wide. Within that stretch it comes nearest at 1.40 eV, where ε is −15 + 51i across c and 13 + 44i along c.", "The remaining notes are on the crystal's structure and ground state.", "The crystal lies 37 meV per atom above another structure of this formula, one from the Materials Project in space group Imm2."]}, "run_times": {"this_property": ["r²SCAN single point with independent-particle optics (4 atoms, 1,024 k-points, 65 bands, k·p interpolation between the k-points): 53 s on 4 vCPUs (Intel Xeon)."]}}